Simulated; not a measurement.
{"molecule": "Bi(NMe2)3", "what": "The cross section and rate for the ionisation of tris(dimethylamido)bismuth by electrons, with its polarisability, in the gas", "formula": "C6H18BiN3", "ligands": {"NMe2": "dimethylamido"}, "about": "Each species is calculated as one molecule in vacuum, in its lowest form found. Molecules are chosen to fill series, and some have never been made.", "series": ["The ions of M(NMe2)3, in the gas", "The ions of BiX3, in the gas", "The ions of Bi(NMe2)ₙ, in the gas"], "method": {"structure": "The lowest form found of the neutral, a singlet, from starts that the learned potential OrbMol-v2 proposed. It was relaxed in ωB97X-D3(BJ), in PySCF.", "cross_section": "The binary-encounter-Bethe (BEB) model of Kim and Rudd (Phys. Rev. A 50, 3954), a formula with no fitted constant, on the binding and kinetic energies of Hartree–Fock orbitals from PySCF 2.15.1. Those are in def2-TZVP. The level with the largest share (99%) of the orbital that ωB97X-D3(BJ)'s ion lacks is moved to ωB97M-V's vertical ionisation energy, as is any that lies above that, and the others keep Hartree–Fock's energies, which are often too deep. The rates depend strongly on those levels, so they're rougher than the peak. It's the total over all the ions that a collision gives, but leaves out excitation followed by autoionisation. Orbitals of like energies are listed together. Atoms beyond Ne have that basis uncontracted, and SBKJC core potentials, after Huo and Kim (Chem. Phys. Lett. 319, 576). Ionisation from those cores is left out.", "on_G₀W₀'s_levels": "The same sum, on ωB97X-D3(BJ)'s orbitals in that basis, with their binding energies from PySCF's G₀W₀ (density-fitted, by analytic continuation), and with no level moved. Each estimates a band of the photoelectron spectrum, without spin–orbit coupling, though beyond about 20 eV a real band often breaks up into satellites. Levels that DFT puts deeper than 40 eV only keep DFT's energies, and are marked so. A level's make-up is Löwdin's, in the free atoms' orbitals.", "dipole_and_polarisability": "ωB97M-V without its VV10 term, in PySCF, with all electrons in x2c-TZVPPall and diffuse functions. The polarisability is the electronic part alone, from the dipole in small static fields."}, "checks_against_measurements": ["On 13 measured peak cross sections of main-group molecules (etchants, CO2 and halides of Si, Ga, Ge and Sn), BEB on Hartree–Fock's levels is off by a mean of 1.54 Å² (20.6%), and it misses the limits that were set beforehand (20% in values, 50% in their differences, and 85% of those with the right sign). Its mean signed error is -9.8%, and its largest is 3.71 Å². Its differences between related molecules are 38% off, and 10 of the 11 that are clearly not zero have the right sign. On those 13, BEB on G₀W₀'s levels is off by 22.7%, and misses the limits too. On 7 more (alcohols, oxides of nitrogen and C2H2), which are too few to judge, the two are off by 12.5% and 20.6%, or 16.1% and 19.5% with a rough value for SiMe4.", "The rates, and the cross sections away from the peak, aren't checked.", "On 240 measured photoelectron bands up to 20 eV, of 50 small closed-shell molecules with no metal (matched in order), G₀W₀ is off by a mean of 0.24 eV (1.6%) and at most 1.0 eV, which passes the limit of 3% that was set beforehand. On 58 measured first bands of closed shells, many with heavy atoms, G₀W₀ is off by a mean of 0.15 eV (1.3%) and at most 0.5 eV, which passes the limit of 3% that was set beforehand. Radicals' aren't checked.", "On 16 measured polarisabilities (of hydrides, halides, three metallocenes and OsO4), ωB97M-V is off by a mean of 0.31 Å³ (3.6%), which passes the limit of 6% that was set beforehand, as do its trends. It had no case like this one, so this counts as unchecked."], "vertical_ionisation_energy_eV": {"ωB97M-V": 7.37, "PBE0-D3(BJ)": 6.98, "r²SCAN-D4": 6.76, "B2GP-PLYP-D3(BJ)": 7.22}, "Hartree–Fock_orbitals_[binding_eV,kinetic_eV,electrons]": [[8.7, 36.3, 2], [8.7, 42.9, 2, "moved to the ionisation energy"], [9.9, 38.9, 2], [10.5, 31.3, 2], [11.7, 38.5, 2], [12.2, 35.8, 2], [13.5, 33.8, 4], [13.7, 33.3, 2], [14.3, 27.6, 4], [14.5, 26.8, 2], [15.2, 24.9, 2], [15.7, 35.7, 2], [15.9, 32.5, 4], [16.3, 27.6, 4], [16.9, 26.1, 6], [19.6, 28.2, 2], [22.1, 38.6, 4], [23.4, 29.2, 2], [25.5, 36.8, 6], [31.9, 45.7, 6], [305.8, 436.0, 12], [422.5, 602.0, 6]], "BEB_cross_section_Å²": {"8 eV": 0.137, "10 eV": 0.826, "12 eV": 2.01, "15 eV": 4.45, "20 eV": 10.3, "30 eV": 19.1, "50 eV": 26.4, "70 eV": 27.9, "100 eV": 27.1, "200 eV": 21.4, "500 eV": 12.5, "1000 eV": 7.54}, "its_peak": {"eV": 74, "Å²": 28.0}, "BEB_rate_coefficient_for_Maxwellian_electrons_m³_per_s": {"kT = 2 eV": {"value": 1.1e-15, "with_the_methods'_highest_and_lowest_ionisation_energies": [1.1e-15, 1.5e-15]}, "kT = 3 eV": {"value": 7.2e-15, "with_the_methods'_highest_and_lowest_ionisation_energies": [7.2e-15, 8.2e-15]}, "kT = 5 eV": {"value": 4e-14, "with_the_methods'_highest_and_lowest_ionisation_energies": [4e-14, 4.3e-14]}, "kT = 10 eV": {"value": 2e-13, "with_the_methods'_highest_and_lowest_ionisation_energies": [2e-13, 2e-13]}}, "on_G₀W₀'s_levels": {"G₀W₀_levels_[binding_eV,kinetic_eV,electrons,make-up]": [[7.6, 44.2, 2, "76% N 2p"], [7.8, 40.4, 2, "68% N 2p"], [8.7, 39.8, 2, "64% N 2p"], [9.9, 30.9, 2, "34% Bi 6p, 31% N 2p"], [10.8, 38.9, 2, "46% N 2p"], [11.3, 36.3, 2, "38% N 2p, 24% C 2p"], [12.7, 34.0, 6, "53% C 2p, 33% H 1s"], [13.5, 28.3, 4, "59% C 2p, 38% H 1s"], [13.7, 27.4, 2, "59% C 2p, 37% H 1s"], [14.3, 26.0, 2, "48% C 2p, 29% H 1s"], [14.4, 36.8, 2, "49% C 2p, 31% N 2p"], [14.7, 32.6, 4, "51% C 2p, 22% N 2p"], [15.0, 28.5, 4, "51% C 2p, 24% H 1s"], [15.5, 25.7, 4, "50% C 2p, 22% H 1s"], [15.5, 28.2, 2, "45% C 2p, 24% N 2p"], [17.9, 32.5, 2, "25% C 2p, 23% H 1s"], [19.6, 39.8, 4, "32% H 1s, 22% C 2p"], [20.6, 25.6, 2, "30% Bi 6s, 23% N 2p"], [22.5, 37.9, 6, "48% C 2s, 32% H 1s"], [27.0, 46.1, 6, "43% N 2s, 26% C 2s"], [279.8, 435.5, 12, "99% C 1s", "DFT's"], [391.4, 601.4, 6, "100% N 1s", "DFT's"]], "BEB_cross_section_Å²": {"8 eV": 0.116, "10 eV": 1.18, "12 eV": 2.73, "15 eV": 5.94, "20 eV": 13.0, "30 eV": 22.9, "50 eV": 30.5, "70 eV": 31.9, "100 eV": 30.6, "200 eV": 23.9, "500 eV": 13.8, "1000 eV": 8.32}, "its_peak": {"eV": 70, "Å²": 31.9}, "BEB_rate_coefficient_for_Maxwellian_electrons_m³_per_s": {"kT = 2 eV": 1.5e-15, "kT = 3 eV": 9.4e-15, "kT = 5 eV": 5.1e-14, "kT = 10 eV": 2.4e-13}, "agreement": "Its first level, at 7.58 eV, is 3% above ωB97M-V's vertical ionisation energy without its spin–orbit shift. Its peak is 14% above that on Hartree–Fock's levels, and its rate at kT = 3 eV is 31% above theirs."}, "in_ωB97M-V": {"dipole_moment_D": 1.22, "mean_polarisability_Å³": 22.6}, "atoms_in_ωB97X-D3(BJ)_Å": "Bi 0.000 0.000 0.000; C 0.416 -1.659 -2.494; N -0.383 -1.645 -1.281; C -0.400 -2.934 -0.613; H 1.462 -1.997 -2.331; H 0.445 -0.653 -2.939; H -0.033 -2.344 -3.237; H -0.972 -2.867 0.326; H -0.893 -3.689 -1.254; H 0.614 -3.323 -0.375; C -0.382 2.756 -1.214; N -0.618 1.357 -1.500; C -1.828 1.126 -2.261; H 0.532 2.880 -0.607; H -1.218 3.240 -0.666; H -0.230 3.330 -2.148; H -1.748 1.585 -3.266; H -2.730 1.553 -1.775; H -1.989 0.046 -2.393; C -3.003 -0.710 0.449; N -1.751 -0.414 1.112; C -1.916 0.353 2.328; H -3.634 -1.362 1.084; H -3.595 0.201 0.222; H -2.813 -1.239 -0.496; H -0.935 0.581 2.781; H -2.446 1.317 2.172; H -2.494 -0.218 3.080", "run_times": ["ωB97X-D3(BJ) relaxations of a neutral species, with its vibrations, and its single points in four functionals and with spin–orbit coupling, and its ions at that structure, its Hartree–Fock orbitals and its dipole in small fields, in PySCF (28 atoms): 1,380 s on 16 vCPUs (AMD EPYC).", "ωB97X-D3(BJ) single points of a neutral and its cation, with the neutral's Hartree–Fock orbitals and G0W0 levels, in PySCF (28 atoms): 357 s on 16 vCPUs (AMD EPYC)."]}